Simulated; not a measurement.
{"material": "amorphous Ti₅₆Si₂₁Zr₁₇Ge₆ oxide", "family": "optical oxide films and glasses", "design": {"base": "Ti", "second": "Ge", "second_percent": 6, "third": "Si", "third_percent": 21, "fourth": "Zr", "fourth_percent": 17}, "nominal_atomic_percent": {"Ge": 2.0, "O": 66.67, "Si": 7.0, "Ti": 18.67, "Zr": 5.67}, "method": "One cell of this glass, which learned potentials quenched from the melt and DFT then relaxed. One cell's values scatter about the glass's. Springs kept the hot anions from pairing. So fast a quench leaves more disorder than a real glass has, and the composition may really crystallise or unmix. VASP then calculated the cells in r²SCAN+rVV10 at one k-point, without spin. A cell counts as relaxed if no force is over 0.15 eV/Å. A learned potential proposes how the ions follow a strain or a field, and directions in which it slides are pinned. That can leave one cell's modulus a fifth too high. The moduli are Voigt's averages, an upper bound. Neighbours are counted within 1.32 times the cation's usual distance to its three nearest anions, and their means are over the cations. The mean bond length averages each kind of bond's median. The formation energy is from the elements' crystals and molecules, whose runs had their own cutoff and k-meshes, with no correction. The electrons' responses are plain r²SCAN's. The spectrum is of independent electrons on a finer mesh, with the empty bands raised by HSE06's shift. Tauc's line is fitted where α is 30,000 to 200,000 per cm, and no gap is given where it ends well below the cells' lowest transitions. The index is at 633 nm, from ε∞ in a finite field, with that spectrum's dispersion.", "check_against_measurements": {"summary": "Against measurements on dense films and bulk glasses of oxides and oxynitrides, this method's mean error, and its root-mean-square error in a change, were: density 1% low and 5% (45 cases); Young's modulus 18% low and 21% (29 cases); index 1% high and 3% (34 cases); dielectric constant κ 3% low and 37% (76 cases); Tauc gap 13% low and 23% (31 cases, and 1 with no value). Over amorphous materials of all sorts, they were 1% high and 2% for 50 bond lengths, and 1% high and 13% for 53 coordination numbers. No formation energy or thermal conductivity was compared.", "properties": {"density": {"bar": "met", "least_change_taken_as_resolved": "12%"}, "Young's modulus": {"bar": "missed, with an error in a change of 21% (23% among films), against a bar of 11% and 64% for predicting no change", "least_change_taken_as_resolved": "26%"}, "refractive index": {"bar": "missed, with an error in a change of 4.1% among films, against a bar of 3.5% and 19% for predicting no change", "least_change_taken_as_resolved": "7%"}, "dielectric constant κ": {"bar": "missed, with an error in a change of 37% (45% among films), against a bar of 15% and 90% for predicting no change", "least_change_taken_as_resolved": "57%"}, "Tauc gap": {"bar": "missed, with an error in a change of 23%, against a bar of 9% and 39% for predicting no change", "least_change_taken_as_resolved": "26%"}, "mean bond length": {"bar": "missed, with an error in a change of 2.7% among films, against a bar of 2% and 22% for predicting no change", "least_change_taken_as_resolved": "4%"}, "mean coordination number": {"bar": "missed, with an error in a change of 13% (15% among films), against a bar of 10% and 69% for predicting no change", "least_change_taken_as_resolved": "17%"}}}, "atoms_in_the_cell": {"Ge": 2, "O": 68, "Si": 7, "Ti": 19, "Zr": 6}, "density_g_per_cm3": 3.828, "youngs_modulus_gpa": 104.358, "mean_coordination": 5.206, "mean_bond_length_angstrom": 1.91, "formation_energy_ev_per_atom": -3.176, "static_dielectric_constant": 18.112, "refractive_index": 2.107, "tauc_gap_ev": 4.168, "bulk_modulus_gpa": 83.161, "shear_modulus_gpa": 40.422, "electronic_dielectric_constant": 4.238, "hse06_gap_between_levels_at_gamma_ev": 4.052, "failures": [], "structure_from_the_learned_potential": {"cubic_cell_side_angstrom": 10.765, "positions_angstrom": {"Ge": [[5.962, 3.656, 9.832], [3.215, 4.214, 4.977]], "O": [[6.472, 2.479, 5.522], [2.481, 10.52, 6.914], [4.913, 10.578, 3.944], [9.006, 7.319, 0.056], [5.572, 2.641, 2.049], [8.529, 5.497, 8.887], [7.569, 10.497, 8.697], [0.779, 8.692, 6.386], [5.127, 8.385, 8.949], [9.278, 6.917, 5.091], [7.46, 9.445, 3.32], [7.818, 6.48, 2.794], [0.571, 2.974, 2.032], [3.04, 2.343, 1.496], [0.831, 9.036, 9.379], [0.877, 6.907, 0.781], [9.102, 2.262, 0.85], [2.852, 7.874, 7.788], [9.983, 3.809, 5.856], [8.493, 1.894, 7.541], [10.269, 5.461, 3.12], [0.616, 3.863, 7.863], [3.387, 9.722, 10.193], [2.74, 2.47, 8.285], [3.453, 8.554, 4.996], [6.291, 5.013, 4.534], [8.965, 1.471, 4.857], [5.618, 7.343, 3.69], [8.23, 3.721, 2.718], [3.004, 5.909, 4.799], [2.789, 5.207, 1.904], [7.443, 8.866, 5.977], [1.458, 3.48, 10.369], [4.901, 9.776, 6.517], [0.485, 1.538, 6.572], [4.027, 3.427, 3.682], [3.883, 8.188, 1.805], [6.479, 7.378, 0.474], [3.939, 1.477, 5.469], [8.576, 10.17, 0.514], [9.776, 5.014, 0.441], [9.577, 7.587, 7.59], [4.265, 3.96, 6.364], [9.949, 9.738, 4.702], [1.386, 9.348, 1.568], [9.676, 10.273, 7.113], [5.996, 9.862, 0.549], [5.442, 6.33, 6.851], [7.242, 4.163, 0.23], [1.194, 7.749, 3.797], [5.872, 3.228, 8.128], [10.094, 0.12, 2.45], [0.224, 6.269, 9.144], [3.588, 6.899, 10.518], [7.883, 4.589, 6.63], [4.417, 3.764, 10.606], [1.073, 0.963, 0.349], [2.848, 5.068, 8.617], [5.476, 5.261, 2.045], [4.846, 0.484, 8.686], [1.729, 3.432, 5.325], [9.685, 8.09, 2.625], [7.288, 1.216, 2.914], [1.596, 10.505, 4.431], [0.931, 6.291, 6.642], [6.56, 1.886, 10.44], [9.915, 0.769, 9.413], [5.958, 5.538, 9.403]], "Si": [[10.4, 6.43, 10.662], [9.327, 6.714, 3.48], [0.583, 3.114, 6.375], [1.957, 3.766, 8.867], [6.274, 5.954, 3.226], [1.598, 2.465, 0.882], [8.927, 0.465, 8.192]], "Ti": [[0.443, 9.289, 3.135], [2.615, 6.859, 1.338], [8.706, 0.175, 3.628], [0.629, 10.562, 6.09], [6.277, 0.212, 9.862], [9.826, 0.71, 0.476], [8.287, 2.736, 5.993], [4.796, 8.37, 0.288], [2.057, 7.343, 5.337], [7.614, 5.895, 10.317], [4.146, 3.923, 1.657], [6.066, 4.771, 6.314], [0.903, 7.713, 8.026], [3.993, 9.51, 8.051], [9.9, 4.063, 1.998], [7.362, 2.608, 1.601], [9.168, 8.583, 6.115], [3.34, 10.41, 5.214], [1.708, 9.962, 10.655]], "Zr": [[5.857, 8.925, 4.736], [4.382, 2.042, 7.345], [7.828, 8.591, 1.421], [9.746, 5.543, 7.258], [5.402, 1.818, 3.921], [4.283, 6.423, 8.561]]}}, "structure_relaxed_by_dft": {"cubic_cell_side_angstrom": 10.778, "positions_angstrom": {"Ge": [[5.974, 3.665, 9.838], [3.215, 4.235, 4.98]], "O": [[6.454, 2.43, 5.576], [2.468, 10.529, 6.906], [4.912, 10.59, 3.94], [9.008, 7.257, 0.096], [5.594, 2.651, 2.052], [8.568, 5.481, 8.926], [7.576, 10.524, 8.746], [0.751, 8.712, 6.41], [5.105, 8.408, 8.932], [9.27, 6.941, 5.099], [7.45, 9.457, 3.329], [7.829, 6.491, 2.8], [0.591, 2.945, 2.029], [3.076, 2.336, 1.507], [0.839, 9.032, 9.402], [0.882, 6.942, 0.763], [9.092, 2.234, 0.842], [2.839, 7.888, 7.742], [9.979, 3.796, 5.874], [8.525, 1.896, 7.592], [10.297, 5.479, 3.135], [0.635, 3.855, 7.867], [3.39, 9.74, 10.197], [2.791, 2.469, 8.243], [3.475, 8.589, 5.009], [6.331, 4.98, 4.535], [8.945, 1.459, 4.894], [5.623, 7.331, 3.723], [8.251, 3.74, 2.705], [3.003, 5.937, 4.814], [2.791, 5.207, 1.884], [7.428, 8.883, 6.004], [1.51, 3.443, 10.361], [4.907, 9.856, 6.522], [0.488, 1.534, 6.564], [4.046, 3.456, 3.685], [3.881, 8.19, 1.773], [6.471, 7.409, 0.468], [3.916, 1.488, 5.44], [8.61, 10.155, 0.563], [9.916, 4.944, 0.45], [9.584, 7.587, 7.603], [4.282, 3.98, 6.361], [9.942, 9.753, 4.723], [1.378, 9.354, 1.579], [9.674, 10.281, 7.138], [5.987, 9.89, 0.524], [5.445, 6.374, 6.815], [7.267, 4.2, 0.217], [1.174, 7.794, 3.874], [5.891, 3.253, 8.123], [10.126, 0.143, 2.493], [0.224, 6.275, 9.15], [3.593, 6.914, 10.49], [7.885, 4.589, 6.657], [4.432, 3.789, 10.624], [1.096, 0.951, 0.366], [2.858, 5.069, 8.606], [5.497, 5.272, 2.042], [4.841, 0.501, 8.686], [1.718, 3.457, 5.317], [9.698, 8.106, 2.639], [7.303, 1.229, 2.922], [1.572, 10.517, 4.43], [0.931, 6.304, 6.651], [6.552, 1.915, 10.448], [9.96, 0.723, 9.456], [5.94, 5.567, 9.38]], "Si": [[10.419, 6.399, 10.682], [9.34, 6.726, 3.49], [0.582, 3.112, 6.376], [1.993, 3.744, 8.854], [6.29, 5.949, 3.241], [1.632, 2.453, 0.882], [8.947, 0.456, 8.24]], "Ti": [[0.443, 9.31, 3.16], [2.631, 6.853, 1.294], [8.703, 0.168, 3.642], [0.61, 10.571, 6.101], [6.25, 0.238, 9.871], [9.85, 0.691, 0.512], [8.283, 2.721, 6.036], [4.8, 8.403, 0.26], [2.06, 7.359, 5.398], [7.564, 5.918, 10.294], [4.166, 3.936, 1.663], [6.079, 4.803, 6.324], [0.855, 7.737, 8.047], [3.98, 9.551, 8.037], [9.95, 4.065, 2.03], [7.38, 2.619, 1.603], [9.154, 8.597, 6.129], [3.32, 10.438, 5.195], [1.716, 9.966, 10.683]], "Zr": [[5.837, 8.935, 4.756], [4.445, 2.043, 7.305], [7.842, 8.577, 1.446], [9.76, 5.533, 7.279], [5.403, 1.821, 3.918], [4.256, 6.455, 8.52]]}}, "run_times": ["melt and quench on the learned potential PET-MAD-S 1.6 (with VASP's single points, to correct its pressure), 6 runs (99 to 102 atoms): 6,734 to 10,673 s each on 4 vCPUs (AMD EPYC).", "r²SCAN+rVV10 relaxation in VASP, 6 runs (99 to 102 atoms): 1,105 to 4,329 s each on 16 vCPUs (AMD EPYC, Intel Xeon).", "r²SCAN response to a field in VASP, 4 runs (99 to 102 atoms): 1,321 to 2,678 s each on 16 vCPUs (AMD EPYC).", "r²SCAN+rVV10 force constants in VASP, 4 runs (99 to 102 atoms): 1,000 to 1,844 s each on 16 vCPUs (AMD EPYC, Intel Xeon).", "r²SCAN+rVV10 elastic constants in VASP, 6 runs (99 to 102 atoms): 1,814 to 4,927 s each on 16 vCPUs (AMD EPYC, Intel Xeon).", "HSE06 levels in VASP, 4 runs (99 to 102 atoms): 163 to 270 s each on 16 vCPUs (AMD EPYC, Intel Xeon).", "r²SCAN optical spectrum in VASP, 4 runs (99 to 102 atoms): 559 to 922 s each on 16 vCPUs (AMD EPYC)."]}